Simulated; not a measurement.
{"formula": "LaRhPdSnAs", "space_group": "P4/nmm", "property": "Bader charges", "method": {"name": "r²SCAN, with Bader's analysis of the density", "program": "our DFT code", "known_error": "In our tests on over 100 crystals, our DFT code's and VASP's mean charges of an element differed by 0.01 e in the median, and by about 0.3 e at most, in perchlorates, where our DFT code's match a calculation with all the electrons."}, "notes": ["A Bader charge is not an oxidation state: in a salt it's usually smaller, and in an alloy it also counts how the atoms share the space.", "Our own script averages the atoms' charges, and gives any maximum of the density on a bond between two like atoms of a non-metal or metalloid to those atoms.", "Electrons between the atoms, as in an electride, count as an atom's unless the density has a maximum there.", "The values leave out spin–orbit coupling."], "structure": {"origin_choice": 2, "cell": {"a": 4.565, "c": 10.007}, "sites": [["La", "2c", 0.25, 0.25, 0.2725], ["Rh", "2c", 0.25, 0.25, 0.5976], ["Pd", "2a", 0.75, 0.25, 0], ["Sn", "2c", 0.25, 0.25, 0.862], ["As", "2b", 0.75, 0.25, 0.5]], "relaxed_in": "r²SCAN", "starting_structure": "a calculated one from the Open Quantum Materials Database"}, "values": {"mean_charges_e": {"La": 1.61, "Rh": -0.61, "Pd": -0.76, "Sn": 0.13, "As": -0.37}, "mean_basin_volumes_Å3": {"La": 22.2, "Rh": 19.2, "Pd": 22.0, "Sn": 22.4, "As": 18.4}}, "ground_state": {"method": "r²SCAN", "program": "our DFT code", "energy_above_hull_meV_per_atom": 58, "magnetic_order": "none"}, "run_times": {"this_property": ["Our DFT code, r²SCAN single point with Bader charges (10 atoms, 432 k-points): 47 s on 4 vCPUs (Intel Xeon)."]}}